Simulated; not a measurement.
{"formula": "Y(CN2)F", "space_group": "P2_1/m", "property": "point defect", "of": {"defect": "Y vacancy"}, "method": {"name": "r²SCAN supercell at one k-point, searched from several starting structures in PBEsol, corrected for its size, and set against HSE06's band edges", "program": "VASP 6.6.1, with our DFT code for the band edges and the permittivity, and pydefect 0.10.1 for the correction"}, "notes": ["Charges from +1 to −3 were calculated, in a supercell of 80 atoms whose images lie 10.5 Å apart. There, at one mean-value k-point, away from Γ, VASP relaxed 35 defect structures with PBEsol, and then, with r²SCAN, the best at each charge that the defect held. A relaxation stops, often at its first step in the second functional, once it is predicted to gain under 4 meV more in the first or 8 meV in the second, and that gain is counted. One that runs out of steps may have up to 50 meV left. The size correction (after Kumagai and Oba) uses a static permittivity of 8.2 to 13.9 by axis.", "Only the nearest neighbours are listed, so longer bonds may be left out.", "The remaining notes are on the crystal's structure and ground state.", "The gap in r²SCAN is typically 20 to 30% too narrow, by our tests."], "caution": "Some of these results are doubtful; see the notes after them.", "structure": {"cell": {"a": 5.421, "b": 3.504, "c": 6.452, "beta": 97.38}, "sites": [["Y", "2e", 0.1443, 0.25, 0.2687], ["C", "2e", 0.3517, 0.25, 0.8318], ["N", "2e", 0.1381, 0.25, 0.8803], ["N", "2e", 0.5595, 0.25, 0.7831], ["F", "2e", 0.8346, 0.25, 0.4867]], "relaxed_in": "r²SCAN", "starting_structure": "a calculated one from the Alexandria database"}, "values": {"stable_charges": null, "transition_levels": null, "formation_energy_with_fermi_level_at_valence_band_top_eV": null, "formation_energy_with_fermi_level_in_mid_gap_eV": null}, "ground_state": {"method": "r²SCAN", "program": "our DFT code", "energy_above_hull_meV_per_atom": 12, "magnetic_order": "none"}, "notes_on_the_results": {"notes": ["The band edges are HSE06's, by our DFT code, 4.6 eV apart. Aligned by the mean electrostatic potential, HSE06's valence-band top lies 0.49 eV below r²SCAN's, and its conduction-band bottom 0.32 eV above r²SCAN's, whose gap is 3.75 eV with the supercell's settings. Unless it is said below, a deep level stays put while those edges move, so its depth changes by that edge's shift.", "The defect's levels aren't settled, since at a charge of −1 a run didn't finish or didn't settle.", "The study goes on without counting those runs of the defect, so none of the numbers below is settled. As the Fermi level rises through the gap, the defect's charge goes from +1 to −2, then −3. (+1/−2) isn't settled: it comes out 0.42 eV above the valence-band top and 4.14 eV below the conduction-band bottom, but would move towards the trapped hole's level by as much as that one is too deep, divided by its change of charge. The crossing (+1/−3) doesn't depend on that, and lies 0.79 eV above the valence-band top. (−2/−3) lies 1.90 eV above the valence-band top and 2.66 eV below the conduction-band bottom: its hole traps itself on and around one N (one with 1 C and 2 Y neighbours). That comes from the closed shell's own orbital, counted from the band edge, which avoids the self-interaction that spreads such a carrier. This level moves with that edge, so HSE06's shift is no part of its depth.", "At a charge of −3, its 3 nearest F (at first 2.32 to 2.35 Å away) move about 0.2 Å outwards, and its 5 nearest N (at first 2.43 to 2.50 Å away) move about 0.25 Å outwards. At a charge of +1, one N atom nearby moves 2.3 Å, into the empty site, and then has 2 N at 1.30 to 1.34 Å. At a charge of −2 the defect has the trapped hole. 44% of its orbital is on one N, with 37% on another N nearby. The first N's bond to C, of 1.22 Å, hardly changes, and its 2 bonds to Y, of 2.35 Å, lengthen by 0.11 Å.", "Formation energy, not settled: 5.57 eV with the Fermi level in mid-gap (9.26 eV at the valence-band top and −1.26 eV at the conduction-band bottom), with a chemical potential, counted from the element at 0 K, of −3.31 eV for Y, in equilibrium with elemental C, solid Y₂(CN₂)₃ (structure by analogy) and solid YN from the Materials Project. By these energies the crystal can't form from F₂ and N₂ at 1000 K and 1 bar (−1.09 eV for F and −1.03 eV for N), so, of the growths that its competing phases allow, the one that needs the least of those gases is taken, whether or not it is the best. Where the energy is below zero, the defect would form until it had moved the Fermi level. These energies put the crystal 12 meV per atom above its competing phases of other formulas, which is within the functional's error, so it is taken as level with them, which narrows the chemical potentials' range or fixes them.", "At a charge of −2 the defect can capture an electron from the conduction-band bottom, which frees 2.66 eV. Its luminescence isn't settled, since its levels aren't, so these numbers are only for information. The atoms then move, by 2.1 amu^½ Å in mass-weighted distance, and give 0.82 eV to phonons, so the emission peaks at 1.84 eV. Of that relaxation, 0.33 eV is the correction for the cell's size, mostly for the ions' polarisation beyond it. The motion and its forces are only those within the cell. By the forces that set off that motion, the phonons' mean energy is 56 meV, and so the Huang–Rhys factor is 15. That makes the band 0.50 eV wide at half its height in the cold, and 0.57 eV at 300 K. The two states' parabolas cross 1.0 eV up, which is the classical barrier to capture without light. Any error in HSE06's gap passes into these energies.", "At a charge of −1 at least one starting structure didn't settle, or rearranged the whole cell, and is left out. At a charge of −1 or above, the vacancy's holes can bond the anions around it in many ways. So further starting structures brought those anions together, or moved one towards the empty site. The most promising new structures, if any, were also relaxed in r²SCAN, and count where it finds them clearly lower. A still lower one isn't ruled out."], "on_the_method": {"known_error": "This sort of defect wasn't checked systematically, but donors' levels deeper than 0.1 eV were 0.4 eV from measured ones on average, and anion vacancies' 0.6 eV; formation energies were 0.5 eV off for Schottky and Frenkel pairs, nearly all in halides, and a like calculation of neutral oxygen vacancies was 0.8 eV off."}}, "run_times": {"this_property": ["Our DFT code, r²SCAN single point (10 atoms, 80 k-points): 6 s on 4 vCPUs (Intel Xeon).", "Our DFT code, HSE06 single point with band energies (10 atoms, 48 k-points, bands at 1 k-point): 19 s on 16 vCPUs (AMD EPYC).", "Our DFT code, r²SCAN single point with band energies (10 atoms, 160 k-points, bands at 4 k-points): 9 s on 4 vCPUs (Intel Xeon).", "Our DFT code, r²SCAN DFPT Γ-point phonons, permittivity and Born charges with their ground state (10 atoms, 80 k-points, further k-points of its own for the field's response): 14 s on 16 vCPUs (AMD EPYC).", "pydefect, finite-size charge corrections, 42 runs: 1 to 7 s each on 4 vCPUs, summing to 2.0 min.", "Its runs, timed or not, include those on the perfect crystal, and any on an element, but not those behind its hull of competing phases."]}}